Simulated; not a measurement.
{"material": "amorphous SiO₂/largely crystalline HfO₂ with an oxide layer of 75% Dy and 25% Na", "family": "dipole layers between amorphous silica and largely crystalline hafnia", "design": {"dopant": "Na", "codopant": "Dy", "share": 75}, "added_cations_1e14_per_cm2": {"Dy": 5.44, "Na": 1.81}, "method": "Learned potentials made this structure. NEP89 quenched the two films, and PET-MAD relaxed them, and then, with every mass set to 25 u, melted the middle of the stack at 5000 K, held it at 3200 K for 4.5 ps, cooled it to 1400 K in 9 ps and then to 100 K, and relaxed it. r²SCAN in our DFT code at 500 eV (PAW, Γ point, dipole correction) then relaxed it for up to 12 steps, towards 0.12 eV/Å. Atoms tagged 0 stayed where the potentials put them, and those tagged 2 moved as one body. The undoped stacks' and crystalline oxides' values were calculated beforehand in our DFT code, with the same PAW files. A threshold shift is the vacuum step of a blank, which is the same stack with a layer of HfO₂, less this stack's. The learned potential is poor for open 4f shells, so it melted Y in place of Dy, and only the DFT relaxation tells the two apart. There Dy is trivalent, with its 4f electrons held in the core, so their levels are left out of the gap.", "check_against_measurements": "This method missed its check: for six elements, differences between mean shifts were 0.32 V off, where 0.25 was allowed and predicting no change gives 0.44. That supports a large change's direction, and not its size. The other quantities are unchecked. Measured with Dy alone, in other stacks: about −0.25 V from a 1 nm cap, of which an unknown share reached the interface (Van Elshocht et al., Journal of Vacuum Science and Technology B 27, 209, 2009). No measured shift was compared for Na.", "limits": "There is no silicon channel, gate metal or fixed charge, and the layer was put at the interface by hand. The potentials have no explicit long-range electrostatics. PET-MAD's energies favour large dipoles more than r²SCAN's do, so it probably exaggerates differences between layers. The slab's free faces can set its gap. The melt's height is fixed by an assumed volume for each oxide, which the added thickness mostly repeats.", "note": "This is one small glass. Its step scatters from glass to glass by 0.6 to 1.2 V, depending on the layer, so only the mean of many is a prediction. A state's shares are as our DFT code divides it among the atoms, and another division would give other shares.", "caution": "Some of these results are doubtful; see the notes after them.", "zero_of_the_shifts": "The blank only adds HfO₂ to HfO₂, which should shift nothing, yet its vacuum step lies 0.26 ± 0.05 V from that of the stack with no layer, for an unknown cause. So the zero of these shifts is unsure by about that much, and those from the blank were mostly more negative than the measured ones.", "threshold_shift_of_all_cells_V": {"mean": -0.84, "standard_error": 0.089, "cells": 127, "mean_from_the_stack_with_no_layer": -0.579}, "r2SCAN": {"vacuum_step_hafnia_less_silica_eV": -1.075, "slab_gap_eV": 4.455, "highest_filled_state_shares": {"O": 0.94, "Si": 0.0, "Hf": 0.04, "Dy": 0.01, "Na": 0.0}, "lowest_empty_state_shares": {"O": 0.4, "Si": 0.0, "Hf": 0.59, "Dy": 0.0, "Na": 0.0}, "threshold_shift_V": -0.716, "largest_force_left_eV_per_angstrom": 0.761, "dopants": {"Dy": {"effective_coordination_number": 5.11, "oxygen_bond_angstrom": 2.244, "share_of_its_oxygens_on_Si": 0.52, "share_of_its_oxygens_on_Hf": 0.48}, "Na": {"effective_coordination_number": 5.37, "oxygen_bond_angstrom": 2.299, "share_of_its_oxygens_on_Si": 1.0, "share_of_its_oxygens_on_Hf": 0.0}}, "Si_O_Si_bridges": 42, "oxygens_on_one_Si": 12, "O_O_bonds": 0}, "structure_from_the_learned_potentials": {"cell_angstrom": [10.5, 10.5, 29.0], "elements": "O O Si O Si O Si O O O O Si O Si O O Si O O O O O O Si O O O O Si O O O Si Si Si O O Si O O Si O Si O O Si Si O O Si O Si Si O Si Si O O O O O O O O O O O Si O O Si Si Hf O O Hf O Hf Hf O O O O O O Hf O Hf O O O O O Hf Hf O Hf Hf O O Hf Hf O O Hf Hf Hf O O Hf O Hf O O O O O O Hf Hf O O O Hf O Hf O O O O O O O O O O O O Hf O O O Hf Hf O O Dy O Na Dy Na O Dy O O O Dy O O Dy O Dy", "tags": "111000110001001010101111110011110111101001001100010100001011100110110101222222112212222211212222122111211211212111222212121211211121111121121121111111111111111111", "positions_angstrom": [[8.107, 3.586, 10.481], [3.827, 5.561, 10.01], [7.659, 7.434, 14.101], [10.055, 2.446, 9.197], [4.059, 4.326, 6.247], [10.076, 6.903, 8.038], [0.663, 6.041, 10.918], [6.793, 1.426, 14.733], [9.13, 8.247, 6.16], [6.52, 6.773, 8.001], [8.006, 0.011, 6.092], [5.577, 0.787, 11.618], [5.602, 4.932, 6.181], [1.937, 6.441, 5.939], [1.221, 7.275, 10.007], [5.473, 0.71, 6.829], [5.045, 6.346, 10.777], [7.048, 4.171, 8.233], [7.452, 7.342, 12.465], [9.766, 10.467, 7.945], [9.082, 0.619, 10.494], [5.503, 7.822, 10.106], [4.911, 0.913, 10.141], [3.358, 1.328, 9.754], [5.29, 3.423, 9.687], [9.741, 6.467, 11.693], [3.003, 5.303, 5.401], [2.064, 6.485, 7.564], [8.575, 0.006, 11.904], [8.813, 3.578, 14.864], [0.136, 4.861, 9.921], [4.604, 6.518, 12.284], [3.913, 1.186, 6.673], [8.652, 7.649, 11.436], [6.749, 4.125, 9.808], [2.63, 1.684, 17.837], [8.04, 5.887, 14.527], [9.46, 9.825, 6.455], [6.432, 5.502, 10.586], [7.665, 1.368, 8.286], [1.809, 9.397, 6.196], [8.143, 7.773, 9.912], [6.841, 5.403, 7.178], [6.835, 9.361, 8.205], [9.294, 9.052, 11.848], [9.754, 3.552, 10.39], [6.793, 7.977, 9.06], [0.389, 10.054, 5.671], [3.007, 0.001, 5.964], [5.768, 2.455, 13.965], [3.948, 2.685, 5.954], [3.85, 4.104, 9.299], [1.074, 7.456, 8.399], [0.328, 6.162, 5.634], [9.141, 1.09, 8.961], [9.542, 6.713, 6.512], [2.915, 2.916, 9.965], [3.537, 4.511, 7.727], [6.936, 10.367, 11.709], [6.313, 3.983, 14.044], [6.325, 8.127, 14.635], [3.166, 1.264, 8.119], [1.465, 8.93, 7.759], [10.212, 3.338, 11.918], [4.508, 10.447, 12.522], [2.218, 7.992, 5.434], [9.136, 0.782, 13.166], [7.451, 4.443, 15.053], [8.254, 5.712, 6.398], [2.702, 8.628, 12.719], [6.946, 0.243, 7.335], [2.869, 10.18, 12.372], [9.69, 9.09, 23.162], [2.686, 2.593, 21.593], [7.935, 4.997, 23.589], [7.939, 1.182, 22.074], [9.685, 2.595, 21.59], [4.437, 1.182, 22.077], [4.348, 5.621, 17.25], [4.725, 3.982, 18.91], [2.687, 7.84, 21.577], [0.938, 10.234, 23.594], [7.869, 9.108, 19.688], [7.941, 10.239, 23.595], [9.689, 5.313, 21.774], [6.189, 9.091, 23.166], [6.187, 0.067, 21.784], [0.94, 6.428, 22.057], [4.287, 2.376, 14.524], [7.831, 3.933, 19.356], [4.435, 10.238, 23.599], [0.754, 1.349, 19.93], [9.693, 7.841, 21.574], [2.689, 3.846, 23.175], [6.188, 3.849, 23.17], [7.936, 2.553, 23.546], [2.838, 3.101, 19.289], [9.687, 3.847, 23.172], [9.69, 0.067, 21.778], [6.161, 6.564, 17.914], [4.324, 0.129, 18.298], [7.971, 5.49, 18.042], [4.44, 2.551, 23.55], [2.676, 4.359, 17.53], [6.106, 7.952, 19.419], [0.938, 1.182, 22.072], [9.75, 2.94, 19.427], [0.931, 7.083, 19.84], [0.938, 7.792, 23.532], [9.575, 7.872, 19.485], [0.939, 4.991, 23.59], [0.929, 4.577, 16.618], [2.366, 9.654, 18.542], [6.14, 9.428, 17.852], [6.188, 5.314, 21.769], [7.941, 7.798, 23.528], [6.184, 2.593, 21.59], [2.69, 5.311, 21.776], [2.831, 7.862, 19.447], [7.939, 6.431, 22.055], [10.032, 9.491, 18.375], [4.44, 4.995, 23.591], [7.97, 6.574, 19.887], [2.688, 9.089, 23.165], [1.025, 3.859, 19.542], [7.933, 0.124, 18.368], [0.934, 2.548, 23.547], [4.452, 6.664, 19.983], [9.233, 7.073, 17.608], [6.229, 1.377, 18.012], [6.19, 7.844, 21.576], [4.37, 1.544, 19.899], [9.57, 1.623, 17.856], [9.742, 4.403, 17.702], [7.982, 1.442, 19.968], [2.055, 0.62, 13.375], [4.442, 7.798, 23.528], [4.112, 10.496, 16.299], [6.184, 2.723, 19.49], [2.688, 0.066, 21.781], [0.647, 0.141, 16.077], [3.129, 7.072, 17.677], [4.439, 6.43, 22.055], [0.914, 0.474, 18.132], [8.315, 10.196, 16.366], [4.023, 5.809, 15.375], [9.246, 1.442, 15.238], [0.898, 3.085, 15.336], [5.518, 8.499, 12.461], [10.234, 4.774, 13.581], [0.604, 1.344, 11.87], [9.006, 8.209, 14.451], [2.604, 1.415, 15.317], [4.492, 9.174, 19.704], [2.513, 0.351, 10.8], [1.509, 5.629, 12.23], [10.039, 8.645, 16.179], [6.94, 4.518, 16.57], [5.846, 2.189, 12.329], [6.141, 10.017, 15.667], [0.829, 5.946, 15.181], [2.972, 6.625, 13.649]]}, "structure_after_r2SCAN": {"cell_angstrom": [10.5, 10.5, 29.0], "elements": "O O Si O Si O Si O O O O Si O Si O O Si O O O O O O Si O O O O Si O O O Si Si Si O O Si O O Si O Si O O Si Si O O Si O Si Si O Si Si O O O O O O O O O O O Si O O Si Si Hf O O Hf O Hf Hf O O O O O O Hf O Hf O O O O O Hf Hf O Hf Hf O O Hf Hf O O Hf Hf Hf O O Hf O Hf O O O O O O Hf Hf O O O Hf O Hf O O O O O O O O O O O O Hf O O O Hf Hf O O Dy O Na Dy Na O Dy O O O Dy O O Dy O Dy", "tags": "111000110001001010101111110011110111101001001100010100001011100110110101222222112212222211212222122111211211212111222212121211211121111121121121111111111111111111", "positions_angstrom": [[8.061, 3.57, 10.467], [3.797, 5.604, 9.974], [7.202, 7.75, 14.099], [10.055, 2.446, 9.197], [4.059, 4.326, 6.247], [10.076, 6.903, 8.038], [0.55, 6.108, 10.888], [6.505, 2.02, 14.544], [9.13, 8.247, 6.16], [6.52, 6.773, 8.001], [8.006, 0.011, 6.092], [5.495, 1.039, 11.604], [5.602, 4.932, 6.181], [1.937, 6.441, 5.939], [1.171, 7.326, 10.004], [5.473, 0.71, 6.829], [4.995, 6.392, 10.76], [7.048, 4.171, 8.233], [7.277, 7.31, 12.511], [9.766, 10.467, 7.945], [9.042, 0.605, 10.485], [5.471, 7.844, 10.054], [4.847, 0.971, 10.128], [3.308, 1.405, 9.733], [5.254, 3.446, 9.623], [9.659, 6.556, 11.71], [3.003, 5.303, 5.401], [2.064, 6.485, 7.564], [8.448, 0.108, 11.913], [8.443, 4.168, 14.544], [0.007, 4.932, 9.895], [4.458, 6.687, 12.21], [3.913, 1.186, 6.673], [8.508, 7.685, 11.526], [6.708, 4.141, 9.805], [2.326, 2.038, 17.532], [7.266, 6.441, 15.084], [9.46, 9.825, 6.455], [6.364, 5.505, 10.601], [7.665, 1.368, 8.286], [1.809, 9.397, 6.196], [8.1, 7.786, 9.966], [6.841, 5.403, 7.178], [6.835, 9.361, 8.205], [9.084, 9.119, 11.93], [9.707, 3.58, 10.375], [6.793, 7.977, 9.06], [0.389, 10.054, 5.671], [3.007, 0.001, 5.964], [5.476, 2.968, 13.694], [3.948, 2.685, 5.954], [3.824, 4.146, 9.29], [1.074, 7.456, 8.399], [0.328, 6.162, 5.634], [9.141, 1.09, 8.961], [9.542, 6.713, 6.512], [2.862, 2.982, 9.937], [3.537, 4.511, 7.727], [6.81, 10.576, 11.719], [5.943, 4.52, 13.816], [5.904, 8.629, 14.317], [3.166, 1.264, 8.119], [1.465, 8.93, 7.759], [10.193, 3.396, 11.895], [4.426, 10.809, 12.61], [2.218, 7.992, 5.434], [8.984, 0.962, 13.13], [7.006, 4.812, 14.972], [8.254, 5.712, 6.398], [2.662, 8.921, 12.704], [6.946, 0.243, 7.335], [2.794, 10.474, 12.399], [9.279, 9.71, 22.75], [2.275, 3.212, 21.181], [7.524, 5.616, 23.176], [7.528, 1.802, 21.661], [9.273, 3.215, 21.178], [4.026, 1.802, 21.664], [3.956, 6.044, 17.143], [4.318, 4.542, 18.765], [2.276, 8.46, 21.164], [0.527, 10.854, 23.182], [7.439, 9.683, 19.337], [7.53, 10.859, 23.182], [9.277, 5.933, 21.362], [5.778, 9.711, 22.754], [5.776, 0.687, 21.372], [0.529, 7.048, 21.644], [3.953, 2.873, 14.112], [7.489, 4.553, 19.018], [4.024, 10.858, 23.187], [0.444, 2.058, 19.524], [9.282, 8.461, 21.162], [2.278, 4.466, 22.762], [5.776, 4.469, 22.758], [7.525, 3.173, 23.134], [2.49, 3.532, 18.917], [9.275, 4.467, 22.76], [9.278, 0.687, 21.366], [5.771, 7.069, 17.529], [3.965, 0.643, 17.919], [7.599, 6.056, 17.582], [4.028, 3.171, 23.138], [2.582, 4.472, 17.016], [5.719, 8.497, 19.004], [0.527, 1.801, 21.66], [9.363, 3.574, 18.968], [0.473, 7.614, 19.514], [0.527, 8.412, 23.12], [9.144, 8.452, 19.107], [0.527, 5.61, 23.178], [0.775, 5.26, 16.575], [1.892, 10.027, 18.061], [5.774, 9.923, 17.447], [5.777, 5.934, 21.356], [7.53, 8.418, 23.116], [5.772, 3.213, 21.177], [2.279, 5.931, 21.364], [2.346, 8.322, 19.037], [7.528, 7.051, 21.642], [9.605, 10.104, 18.084], [4.028, 5.615, 23.178], [7.557, 7.153, 19.46], [2.277, 9.709, 22.752], [0.726, 4.502, 18.848], [7.528, 0.668, 18.004], [0.523, 3.168, 23.135], [4.03, 7.195, 19.504], [8.91, 7.664, 17.248], [5.806, 1.872, 17.661], [5.779, 8.464, 21.164], [4.013, 2.059, 19.526], [9.171, 2.201, 17.489], [9.369, 5.001, 17.321], [7.596, 2.043, 19.558], [1.899, 0.921, 13.308], [4.031, 8.417, 23.116], [3.763, 11.003, 15.935], [5.863, 3.311, 19.069], [2.277, 0.685, 21.368], [0.289, 0.779, 15.793], [2.235, 7.078, 17.44], [4.028, 7.05, 21.643], [0.539, 1.006, 17.796], [7.958, 10.716, 16.036], [3.911, 6.302, 15.274], [8.893, 2.016, 15.053], [0.573, 3.683, 15.24], [5.233, 8.736, 12.193], [10.28, 4.914, 13.548], [0.458, 1.367, 11.733], [8.569, 8.494, 14.379], [2.307, 2.021, 15.118], [4.041, 9.647, 19.251], [2.45, 0.478, 10.791], [1.456, 5.726, 12.154], [9.735, 9.247, 15.872], [6.53, 4.58, 16.509], [5.737, 2.534, 12.114], [5.774, 10.548, 15.261], [0.722, 6.406, 14.943], [2.804, 6.909, 13.557]]}, "notes_on_the_results": {"known_limit": "Where our DFT code holds a lanthanide's 4f shell in the core, it uses pslibrary's PAW files with an added f projector. That projector was set by agreement with VASP, so a repeat in VASP isn't wholly independent. "}, "run_times": ["melt and quench of 2 cells with the learned potential PET-MAD, 64 runs (162 atoms): 2,286 to 7,151 s each on 4 vCPUs (AMD EPYC, Intel Xeon).", "r²SCAN relaxation in our DFT code, 127 runs (162 atoms): 120 to 1,140 s each on 16 vCPUs (AMD EPYC, Intel Xeon).", "HSE06 single point in our DFT code, 4 runs (162 atoms): 818 to 1,476 s each on 16 vCPUs (Intel Xeon)."]}